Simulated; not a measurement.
{"formula": "V", "space_group": "Pm-3n", "property": "magnetic moments under pressure", "method": {"name": "r²SCAN, from cells of slightly less and more volume with the shape and atoms relaxed, at 0 K", "program": "dft", "known_error": "In our tests of r²SCAN on three strongly magnetic metals, the net moment's fall with pressure was within 12% of the measured one in two of them, but three times too small in YFe₂, and in 29 crystals whose d ln m/d ln V was 1 or more, another meta-GGA found no magnetic order in half, and typically differed by a factor of two in the rest."}, "caution": "The crystal's structure or ground state is in some doubt; see the notes after the results.", "structure": {"cell": {"a": 4.764}, "sites": [["V", "2a", 0, 0, 0], ["V", "6c", 0.25, 0, 0.5]], "relaxed_in": "r²SCAN", "starting_structure": "a calculated one from the Alexandria database"}, "values": {"log_moment_slope_with_log_volume": 9.36, "hydrostatic_bulk_modulus_GPa": 190}, "measured": ["Measured on V (Im-3m): bulk modulus 158 GPa.", "Measured on V (bcc, Im-3m): bulk modulus 161.9 GPa.", "Measured on V (Im-3m): bulk modulus 154 GPa (isothermal, K' fixed at ultrasonic value, high-pressure X-ray diffraction)."], "ground_state": {"method": "r²SCAN", "program": "dft", "energy_above_hull_meV_per_atom": 41, "magnetic_order": "antiferromagnetic"}, "notes_on_the_results": {"notes": ["With 2% less and more volume (steps of 0.02 in ln V), and the shape and atoms relaxed, in the same magnetic order, the pressure changes by +3.96 and −3.64 GPa, which is a bulk modulus of 190 GPa.", "The integral of the spin density's size, which is 0.22 μB per atom, changes by −18.68% when squeezed and by +18.75% when stretched, so d ln m/d ln V is 9.36.", "The remaining notes are on the crystal's structure and ground state.", "The crystal lies 41 meV per atom above another structure of this formula, a measured one (COD 4302557) in space group Im-3m.", "DFT often gives a metal weak moments that the real one lacks, so this one's may not be real."]}, "run_times": {"this_property": ["r²SCAN relaxation in a fixed cell, 3 runs (8 atoms, 864 k-points, spin-polarised, 1 step): 8 to 13 s each on 16 vCPUs (AMD EPYC), summing to 31 s."]}}